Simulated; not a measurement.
{"formula": "Ba2Ag4In3Ga", "space_group": "P-4m2", "property": "optical response and colour of a metal", "method": {"name": "r²SCAN", "program": "dft", "known_error": "In our tests on 21 metals, its reflectance near 633 nm missed the measured one by 4 percentage points in the median, but by 19 to 28 in copper, TiN and AuAl₂, and in an earlier test by 38 in VN."}, "notes": ["The spectrum is that of independent particles, without local fields or spin–orbit coupling. The free electrons' damping isn't calculated, but taken as 0.1 eV. The transitions between bands are smeared by 0.1 eV, and their lifetimes, which would smooth peaks and dips, are left out.", "A reflectance is a flat surface's at normal incidence, and the colour is that of its mirror reflection in daylight. They and ε are means over polarisations. The film is free-standing and has that mean ε, and the sunlight is AM1.5G. The sphere is far smaller than the wavelength, and a value for a range is a mean over photon energy.", "r²SCAN puts the filled d bands of Ag too high, so any transitions from them begin too low, in a true metal by some tenths of an eV.", "The lowest plasmon is taken as the first energy at which ε₁ rises through zero with an ε₂ under 2, or under 5 if that zero is sharp. The strongest peak of energy loss can lie far higher. Over 8 eV ε₁ often grazes zero, so the plasmon can be many eV wide, and another zero could have counted. Its energy hasn't been tested against measurement."], "values": {"unscreened_plasma_energy_of_free_electrons_eV": 4.45, "least_unscreened_plasma_energy_over_polarisations_eV": 3.38, "polarisation_of_plasmon_and_onset": "across c", "lowest_plasmon_eV": 9.48, "interband_onset_eV": null, "reflectance_percent": {"450 nm": 60, "550 nm": 68, "633 nm": 71, "650 nm": 71}, "permittivity_at_633_nm": {"ε1": -13, "ε2": 13}, "interband_ε2": {"0.5 eV": 58, "0.75 eV": 41, "1 eV": 32, "1.25 eV": 32, "1.5 eV": 23, "2 eV": 12, "3 eV": 4.2, "5 eV": 5.0}, "plasmonic_quality_−ε1/ε2_at_633_nm": 0.98, "colour_CIELAB": {"L*": 87, "a*": -2, "b*": 8, "C*": 8}, "sunlight_absorbed_by_an_opaque_piece_percent": 31, "daylight_through_a_10_nm_film_percent": 36, "width_of_hyperbolic_range_eV": 0.0, "absorption_of_a_small_sphere_in_water_um2_per_um3": {"400 to 700 nm": 33, "700 to 1350 nm": 4.4}, "mean_interband_ε2_from_800_to_2500_nm": 35}, "structure": {"cell": {"a": 4.838, "c": 11.206}, "sites": [["Ba", "2g", 0, 0.5, 0.2525], ["Ag", "1a", 0, 0, 0], ["Ag", "1b", 0.5, 0.5, 0], ["Ag", "2g", 0, 0.5, 0.6244], ["In", "1c", 0.5, 0.5, 0.5], ["In", "2g", 0, 0.5, 0.8763], ["Ga", "1d", 0, 0, 0.5]], "relaxed_in": "r²SCAN", "starting_structure": "a calculated one from the Alexandria database"}, "ground_state": {"method": "r²SCAN", "program": "dft", "energy_above_hull_meV_per_atom": 63, "magnetic_order": "none"}, "notes_on_the_results": {"notes": ["The free electrons' plasma energy is 4.45 eV (4.9 across c and 3.4 along c). The plasmon is given for light polarised across c, where the crystal conducts best. With the transitions between bands, the lowest plasmon lies at 9.48 eV, where that polarisation's ε₁ rises through zero and ε₂, with the free electrons' part, is 1.1.", "Up to 8 eV, the mean ε₂ of the transitions between bands has a local peak of 6.4 at 3.8 eV. For light polarised across c, the ε₂ of the transitions between bands is already over 1 at 0.3 eV, the lowest energy that is looked at, so no onset is given. A clear window, in which it stays under 1 just above the plasmon, is looked for only where the plasmon lies under 5 eV.", "The absorption of a small sphere of it in water has no strong, clear peak between 0.5 and 5 eV, but rises to 81 μm² per μm³ by 5 eV. The sphere's plasmon needs ε₁ near −3.5 and a small ε₂.", "From 3.00 eV to 3.83 eV, ε₁ is negative for one polarisation and positive for another. But to count as hyperbolic it has to be larger in size than ε₂ in both, and no such range is 0.05 eV wide. Within that stretch it comes nearest at 3.16 eV, where ε is −3.0 + 4.5i across c and 1.2 + 4.9i along c."]}, "run_times": {"this_property": ["r²SCAN single point with independent-particle optics (10 atoms, 256 k-points, 128-point k-mesh for the optics, 161 bands, k·p interpolation between the k-points): 2.3 min on 4 vCPUs (AMD EPYC)."]}}